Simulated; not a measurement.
{"formula": "HgCd2Te3", "space_group": "Cmc2_1", "property": "electronic permittivity and Born charges", "method": {"name": "HSE06 perturbation theory, with the ions held, on the structure from r²SCAN+rVV10", "program": "dft", "known_error": "In our tests of HSE06 on 19 crystals without moments, the electronic permittivity was typically 2% from the measured one, and at worst 35% too low."}, "notes": ["Those differ slightly, which adds to the error of any difference between the runs, and can by itself fail a check.", "The structure's stability wasn't tested in HSE06.", "The remaining notes are on the crystal's structure and ground state.", "The ground state's two gaps alone don't show whether spin–orbit coupling has inverted the bands.", "Without spin–orbit coupling, a narrow gap in r²SCAN+rVV10 of a compound of Sb, Te, Hg or Tl can be too wide as well as too narrow.", "With spin–orbit coupling a gap in r²SCAN+rVV10 is usually too narrow, unless the bands are inverted, so it needn't be nearer the real one than the gap without."], "caution": "Some of these results are doubtful; see the notes after them.", "structure": {"cell": {"a": 13.802, "b": 7.971, "c": 7.563}, "sites": [["Hg", "4a", 0, 0.1668, 0], ["Cd", "8b", 0.1669, 0.3333, 0.4988], ["Te", "4a", 0, 0.167, 0.374], ["Te", "8b", 0.1669, 0.3338, 0.8723]], "relaxed_in": "r²SCAN+rVV10", "starting_structure": "a calculated one from the Open Quantum Materials Database"}, "values": {"electronic_permittivity": null, "refractive_index": null, "principal_refractive_indices": null, "birefringence": null, "reflectance_below_the_gap": null, "electronic_polarisability_Å3_per_formula_unit": null, "electronic_permittivity_tensor": null, "born_charges_e": null}, "ground_state": {"method": "r²SCAN+rVV10", "program": "dft", "energy_above_hull_meV_per_atom": 8, "magnetic_order": "none"}, "notes_on_the_results": {"notes": ["The numbers that follow are only as calculated, and are too unsure to count as results. The response to a field didn't converge with the k-points of our usual mesh, and no finer one was run.", "Electronic permittivity ε∞, with the ions held: 7.57 along a, 7.59 along b and 7.82 along c, with a mean of 7.66. Well below the gap and above the vibrations, the mean gives a refractive index of 2.768, and the birefringence is 0.046.", "Born charges in e, as means over directions: Hg +2.66, Cd +2.21, Te1 −2.38, Te2 −2.35.", "Where the gap without exact exchange is narrow or closed, as it is here, HSE06's electronic permittivity can be far off.", "Spin–orbit coupling may invert the bands, and these values, which leave it out, could then be far off."]}, "run_times": {"this_property": ["HSE06 single point (12 atoms, 3×3×3 k-mesh): 47 s on 16 vCPUs (AMD EPYC).", "HSE06 DFPT permittivity and Born charges with their ground state (12 atoms, 3×3×3 k-mesh): 18 min on 32 vCPUs (AMD EPYC).", "r²SCAN DFPT permittivity and Born charges with their ground state (12 atoms, 3×3×3 k-mesh): 2.7 min on 16 vCPUs (AMD EPYC).", "r²SCAN DFPT permittivity and Born charges with their ground state (12 atoms, 90 k-points, further k-points of its own for the field's response): 2.2 min on 16 vCPUs (AMD EPYC).", "Together these used 11 vCPU-hours."]}}